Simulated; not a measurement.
{"material": "amorphous Hf₄₈La₃₇Al₁₅ oxide", "family": "amorphous high-κ oxides", "design": {"base": "Hf", "second": "La", "second_percent": 37, "third": "Al", "third_percent": 15, "fourth": null, "fourth_percent": 0, "nitrogen": 0}, "nominal_atomic_percent": {"Al": 5.47, "Hf": 17.52, "La": 13.5, "O": 63.5}, "method": "One cell of this glass, which learned potentials quenched from the melt and DFT then relaxed. One cell's values scatter about the glass's. Springs kept the hot anions from pairing. So fast a quench leaves more disorder than a real glass has, and the composition may really crystallise or unmix. VASP then calculated the cells in r²SCAN+rVV10 at one k-point, without spin. A cell counts as relaxed if no force is over 0.15 eV/Å. A learned potential proposes how the ions follow a strain or a field, and directions in which it slides are pinned. That can leave one cell's modulus a fifth too high. The moduli are Voigt's averages, an upper bound. Neighbours are counted within 1.32 times the cation's usual distance to its three nearest anions, and their means are over the cations. The mean bond length averages each kind of bond's median. The formation energy is from the elements' crystals and molecules, whose runs had their own cutoff and k-meshes, with no correction. The electrons' responses are plain r²SCAN's. The spectrum is of independent electrons on a finer mesh, with the empty bands raised by HSE06's shift. Tauc's line is fitted where α is 30,000 to 200,000 per cm, and no gap is given where it ends well below the cells' lowest transitions. The index is at 633 nm, from ε∞ in a finite field, with that spectrum's dispersion.", "check_against_measurements": {"summary": "Against measurements on dense films and bulk glasses of oxides and oxynitrides, this method's mean error, and its root-mean-square error in a change, were: density 1% low and 5% (45 cases); Young's modulus 18% low and 21% (29 cases); index 1% high and 3% (34 cases); dielectric constant κ 3% low and 37% (76 cases); Tauc gap 13% low and 23% (31 cases, and 1 with no value). Over amorphous materials of all sorts, they were 1% high and 2% for 50 bond lengths, and 1% high and 13% for 53 coordination numbers. No formation energy or thermal conductivity was compared.", "properties": {"density": {"bar": "met", "least_change_taken_as_resolved": "12%"}, "Young's modulus": {"bar": "missed, with an error in a change of 21% (23% among films), against a bar of 11% and 64% for predicting no change", "least_change_taken_as_resolved": "26%"}, "refractive index": {"bar": "missed, with an error in a change of 4.1% among films, against a bar of 3.5% and 19% for predicting no change", "least_change_taken_as_resolved": "7%"}, "dielectric constant κ": {"bar": "missed, with an error in a change of 37% (45% among films), against a bar of 15% and 90% for predicting no change", "least_change_taken_as_resolved": "57%"}, "Tauc gap": {"bar": "missed, with an error in a change of 23%, against a bar of 9% and 39% for predicting no change", "least_change_taken_as_resolved": "26%"}, "mean bond length": {"bar": "missed, with an error in a change of 2.7% among films, against a bar of 2% and 22% for predicting no change", "least_change_taken_as_resolved": "4%"}, "mean coordination number": {"bar": "missed, with an error in a change of 13% (15% among films), against a bar of 10% and 69% for predicting no change", "least_change_taken_as_resolved": "17%"}}}, "known_limit": "In the comparison with measurements, five of nine films with much La or Zr had a calculated κ of 1.6 to 1.8 times the measured one, though two of LaLuO₃ had a third too little. So a rise in κ that comes from adding either may not be real.", "atoms_in_the_cell": {"Al": 6, "Hf": 18, "La": 14, "O": 66}, "density_g_per_cm3": 7.355, "youngs_modulus_gpa": 109.243, "mean_coordination": 6.158, "mean_bond_length_angstrom": 2.233, "formation_energy_ev_per_atom": -3.685, "static_dielectric_constant": 20.434, "refractive_index": 2.02, "tauc_gap_ev": 5.646, "bulk_modulus_gpa": 113.221, "shear_modulus_gpa": 40.787, "electronic_dielectric_constant": 3.97, "hse06_gap_between_levels_at_gamma_ev": 5.215, "failures": [], "structure_from_the_learned_potential": {"cubic_cell_side_angstrom": 11.316, "positions_angstrom": {"Al": [[1.544, 0.526, 10.159], [9.359, 8.286, 9.677], [8.941, 0.256, 2.445], [10.104, 10.796, 10.676], [1.435, 5.905, 7.374], [4.945, 3.979, 4.095]], "Hf": [[5.714, 4.205, 0.472], [0.973, 8.251, 5.111], [7.805, 4.666, 5.248], [10.28, 1.803, 4.56], [7.518, 10.396, 5.176], [7.182, 9.911, 0.632], [6.777, 7.508, 2.81], [10.623, 10.736, 7.419], [10.74, 4.801, 9.778], [8.941, 7.916, 6.665], [7.522, 5.481, 8.512], [2.241, 1.793, 4.506], [4.952, 1.484, 10.132], [3.967, 9.414, 0.266], [4.001, 9.831, 3.995], [4.568, 0.438, 6.462], [8.578, 5.987, 0.675], [9.783, 8.352, 3.086]], "La": [[3.614, 6.295, 9.67], [5.858, 1.606, 2.67], [4.602, 3.795, 7.281], [2.227, 3.392, 0.581], [0.559, 7.309, 0.591], [8.936, 2.363, 11.175], [11.309, 5.157, 3.983], [5.05, 7.256, 5.976], [3.531, 6.366, 2.458], [0.922, 11.146, 2.141], [1.0, 2.655, 7.715], [2.597, 9.612, 8.223], [7.897, 1.855, 7.739], [6.294, 9.563, 8.564]], "O": [[5.517, 10.834, 11.143], [0.584, 8.462, 3.101], [1.983, 1.915, 2.453], [5.542, 6.059, 8.057], [1.159, 5.585, 10.598], [8.85, 0.017, 0.523], [8.048, 7.451, 8.584], [5.74, 1.952, 6.746], [10.249, 7.56, 4.96], [0.151, 2.989, 9.946], [2.719, 1.827, 10.143], [2.884, 8.264, 4.631], [3.423, 10.25, 2.163], [7.102, 5.38, 10.584], [9.769, 6.696, 10.447], [6.848, 5.812, 1.735], [10.272, 1.33, 6.629], [0.163, 0.478, 11.258], [4.361, 8.591, 9.705], [0.745, 3.082, 5.058], [10.067, 10.226, 2.562], [8.542, 0.659, 4.334], [2.956, 1.889, 6.619], [5.144, 3.498, 9.743], [6.947, 11.112, 6.965], [8.294, 8.149, 1.441], [2.57, 4.664, 7.917], [9.343, 9.966, 6.025], [9.478, 3.755, 4.641], [5.595, 11.019, 4.583], [6.592, 3.406, 4.264], [4.314, 5.178, 5.168], [4.652, 2.294, 0.693], [10.145, 8.74, 8.119], [2.462, 10.412, 10.676], [4.137, 2.424, 4.219], [7.977, 8.776, 3.92], [10.016, 1.67, 2.476], [1.223, 6.321, 5.662], [1.021, 0.193, 8.49], [7.067, 4.074, 7.034], [7.063, 8.575, 6.383], [4.746, 4.368, 2.426], [6.953, 6.28, 4.467], [0.519, 0.564, 4.311], [7.996, 9.362, 10.219], [10.032, 6.497, 2.227], [3.877, 5.157, 0.292], [5.149, 8.123, 3.733], [1.546, 5.382, 2.283], [9.781, 4.445, 0.438], [4.462, 0.178, 8.517], [11.305, 5.056, 7.885], [8.884, 3.982, 9.088], [6.961, 1.458, 9.753], [7.168, 2.944, 1.16], [9.634, 0.086, 9.072], [5.71, 8.562, 1.214], [8.698, 5.922, 6.669], [0.852, 9.636, 6.497], [7.22, 11.03, 2.333], [3.016, 11.255, 4.965], [2.142, 7.343, 8.103], [4.425, 9.566, 6.662], [2.86, 7.741, 0.63], [10.627, 9.126, 10.759]]}}, "structure_relaxed_by_dft": {"cubic_cell_side_angstrom": 11.291, "positions_angstrom": {"Al": [[1.515, 0.546, 10.149], [9.353, 8.262, 9.653], [8.911, 0.255, 2.451], [10.049, 10.751, 10.656], [1.431, 5.891, 7.347], [4.932, 3.942, 4.095]], "Hf": [[5.739, 4.193, 0.459], [0.975, 8.228, 5.105], [7.779, 4.646, 5.227], [10.246, 1.815, 4.539], [7.485, 10.368, 5.15], [7.161, 9.881, 0.64], [6.766, 7.496, 2.815], [10.601, 10.714, 7.398], [10.713, 4.802, 9.765], [8.916, 7.908, 6.651], [7.506, 5.471, 8.48], [2.221, 1.781, 4.503], [4.942, 1.464, 10.095], [3.954, 9.405, 0.271], [3.98, 9.794, 4.0], [4.571, 0.453, 6.417], [8.55, 5.985, 0.678], [9.773, 8.336, 3.086]], "La": [[3.61, 6.297, 9.657], [5.821, 1.597, 2.645], [4.585, 3.788, 7.27], [2.275, 3.395, 0.613], [0.569, 7.272, 0.615], [8.997, 2.342, 11.173], [11.286, 5.14, 3.968], [4.996, 7.25, 5.988], [3.574, 6.349, 2.452], [0.924, 11.099, 2.125], [0.999, 2.655, 7.708], [2.6, 9.621, 8.202], [7.89, 1.852, 7.732], [6.285, 9.562, 8.546]], "O": [[5.503, 10.814, 11.124], [0.594, 8.46, 3.092], [1.998, 1.906, 2.446], [5.525, 6.059, 8.041], [1.17, 5.576, 10.558], [8.812, 0.002, 0.543], [8.047, 7.446, 8.567], [5.734, 1.965, 6.725], [10.239, 7.564, 4.959], [0.122, 2.971, 9.923], [2.707, 1.834, 10.106], [2.885, 8.198, 4.607], [3.399, 10.212, 2.166], [7.09, 5.38, 10.552], [9.739, 6.675, 10.422], [6.795, 5.801, 1.713], [10.228, 1.33, 6.603], [0.122, 0.489, 11.238], [4.351, 8.593, 9.677], [0.736, 3.08, 5.054], [10.043, 10.212, 2.568], [8.525, 0.651, 4.325], [2.94, 1.879, 6.613], [5.155, 3.487, 9.697], [6.896, 11.096, 6.928], [8.273, 8.122, 1.442], [2.542, 4.641, 7.91], [9.301, 9.942, 6.021], [9.453, 3.755, 4.607], [5.569, 11.003, 4.562], [6.582, 3.378, 4.247], [4.311, 5.159, 5.154], [4.643, 2.284, 0.671], [10.147, 8.721, 8.104], [2.434, 10.411, 10.685], [4.137, 2.384, 4.246], [7.973, 8.749, 3.926], [9.975, 1.68, 2.459], [1.213, 6.288, 5.638], [1.001, 0.198, 8.482], [7.051, 4.066, 7.018], [7.027, 8.556, 6.37], [4.728, 4.3, 2.42], [6.946, 6.255, 4.436], [0.511, 0.568, 4.287], [8.008, 9.347, 10.209], [10.009, 6.478, 2.23], [3.913, 5.16, 0.297], [5.159, 8.125, 3.748], [1.562, 5.372, 2.269], [9.772, 4.45, 0.445], [4.452, 0.163, 8.484], [11.261, 5.077, 7.871], [8.863, 3.977, 9.07], [6.944, 1.419, 9.726], [7.172, 2.925, 1.152], [9.598, 0.088, 9.051], [5.677, 8.537, 1.223], [8.661, 5.915, 6.641], [0.855, 9.633, 6.47], [7.194, 10.982, 2.353], [2.987, 11.222, 4.943], [2.192, 7.335, 8.009], [4.388, 9.557, 6.609], [2.866, 7.719, 0.624], [10.611, 9.094, 10.753]]}}, "run_times": ["melt and quench on the learned potential PET-MAD-S 1.6 (with VASP's single points, to correct its pressure), 6 runs (96 to 104 atoms): 7,357 to 12,151 s each on 4 vCPUs (AMD EPYC).", "r²SCAN+rVV10 relaxation in VASP, 6 runs (96 to 104 atoms): 621 to 2,194 s each on 16 vCPUs (AMD EPYC, Intel Xeon).", "r²SCAN response to a field in VASP, 4 runs (96 to 104 atoms): 1,416 to 3,282 s each on 16 vCPUs (AMD EPYC, Intel Xeon).", "r²SCAN+rVV10 force constants in VASP, 4 runs (96 to 104 atoms): 883 to 1,784 s each on 16 vCPUs (AMD EPYC, Intel Xeon).", "r²SCAN+rVV10 elastic constants in VASP, 6 runs (96 to 104 atoms): 1,589 to 5,209 s each on 16 vCPUs (AMD EPYC, Intel Xeon).", "HSE06 levels in VASP, 4 runs (96 to 104 atoms): 322 to 512 s each on 16 vCPUs (AMD EPYC, Intel Xeon).", "r²SCAN optical spectrum in VASP, 4 runs (96 to 104 atoms): 1,079 to 1,637 s each on 16 vCPUs (AMD EPYC, Intel Xeon)."]}